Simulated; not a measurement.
{"formula": "TlCaCrCl6", "space_group": "P-31c", "property": "magnetic ground state among collinear orders", "method": {"name": "r²SCAN+U+rVV10 (U = 1 eV on Cr)", "program": "dft", "known_error": "On oxides and halides with a U in our tests, it told rightly whether a magnet has a net moment or is an antiferromagnet in 158 of 184, missed measured ordered moments by 0.3 μB on average, and gave an order to 10 of 11 that really have none. Its competing phases and elements may have used any of our builds. Put on one zero, their energies agreed within 0.13 meV per atom in nine of ten, but about one magnetic run in fifty ended in another state."}, "notes": ["The moments are spins alone, and a site's is that within a sphere whose radius is about 0.4 of its atom's shortest bond.", "The values with spin–orbit coupling rest on a further run, with no atom moved and the spins started along c. All the others leave it out.", "In our tests on five chlorides and bromides, the gap in r²SCAN with a U was up to 1.5 eV too narrow.", "The nearest spins form triangles, whose three spins can't all be opposed. So a non-collinear order, which this search leaves out, may be lower."], "caution": "Some of these results are doubtful; see the notes after them.", "values": {"magnetic_order": "antiferromagnetic", "kind_of_order_is_decided_in_this_method": false, "net_moment_μB_per_formula_unit": 0.0, "site_moments_μB": {"Cr": [2.75, -2.75]}, "with_spin_orbit": {"sizes_of_spin_moments_μB": {"Cr": 2.75}}, "without_it_on_the_same_k_points": {"sizes_of_spin_moments_μB": {"Cr": 2.75}}, "list_of_orders": [{"order": "the ground state's order (spins opposed in 2/3 of the Cr–Cr pairs at 6.70 Å and 2/3 at 7.64 Å)", "energy_meV_per_magnetic_atom": -0.4}, {"order": "spins opposed in 2/3 of the Cr–Cr pairs at 6.70 Å and half at 7.64 Å", "energy_meV_per_magnetic_atom": -0.4}, {"order": "spins opposed in 2/3 of the Cr–Cr pairs at 6.70 Å and 1/3 at 7.64 Å", "energy_meV_per_magnetic_atom": -0.3}, {"order": "spins opposed in none of the Cr–Cr pairs at 6.70 Å and all at 7.64 Å", "energy_meV_per_magnetic_atom": 0.0}, {"order": "parallel spins", "energy_meV_per_magnetic_atom": 0}]}, "structure": {"cell": {"a": 6.702, "c": 13.169}, "sites": [["Tl", "2b", 0, 0, 0], ["Ca", "2c", "1/3", "2/3", 0.25], ["Cr", "2d", "2/3", "1/3", 0.25], ["Cl", "12i", 0.0398, 0.3892, 0.6443]], "relaxed_in": "r²SCAN+U+rVV10 (U = 1 eV on Cr)", "starting_structure": "a calculated one from the Alexandria database"}, "ground_state": {"method": "r²SCAN+U+rVV10", "program": "dft", "energy_above_hull_meV_per_atom": 49}, "notes_on_the_results": {"notes": ["By their coarse meshes of k-points, the list's energies can be several meV off.", "The lowest orders that were compared lie within 1 meV per magnetic atom of each other, so in this method the crystal would order only below about 10 K, if at all, unless other pairs of spins couple more strongly.", "The magnetic order is undecided, since the lowest states are too close to rank with confidence. One of them has a net moment of 3.0 μB per formula unit, and the values are for another. Spins are opposed in 2/3 of the Cr–Cr pairs at 6.70 Å and in 2/3 at 7.64 Å. The spins form alternating (110) layers, 3.4 Å apart. With its spins parallel, the net moment is 3.00 μB per formula unit, which counts the spin outside the spheres too.", "This is the lowest state found from seven collinear starts. The list's distances and energies, per Cr, are from rougher runs with fewer k-points, on the structure relaxed from parallel spins. With the full k-points, and relaxed only where that promised a gain, this state lies 0.4 meV per Cr below parallel spins. Relaxing this order promised next to no gain, so its structure is the one to which the parallel start relaxed. In the rougher runs, an opposed order at −0.3 meV per Cr has a gap in r²SCAN+U+rVV10 that is 0.08 eV wider than parallel spins'. The list leaves out further states, from 0.0 up."]}}